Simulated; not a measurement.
{"material": "amorphous In₇₀Ga₃₀ oxide", "nominal_atomic_percent": {"Ga": 12.0, "In": 28.0, "O": 60.0}, "how_its_cells_were_made": "The learned potential PET-MAD-S 1.6 cooled 6 melts of about 100 atoms (starting temperature 3200 to 3800 K) at 73 to 210 K/ps, with its pressure corrected to DFT's, to 45% of their starting temperature, and then to 300 K in a few ps. VASP, in r²SCAN+rVV10 without spin, then relaxed each glass's atoms and volume at 0 K. Springs kept the hot anions from pairing. So fast a quench leaves more disorder than a real glass has, and the composition may really crystallise or unmix.", "cells": 6, "density": {"method": "The volume that VASP's r²SCAN+rVV10 gave after the learned potential's quench.", "known_error": "It was 4% from the measured density (root mean square) in 45 oxide glasses and dense films.", "g_per_cm3": 6.4}, "thermal_conductivity": {"method": "Calculated by the harmonic theory of Allen and Feldman, in r²SCAN+rVV10 without spin, by our plane-wave PAW DFT code. That relaxed each cell's atoms again at its volume, to 0.003 eV/Å, and found its force constants by perturbation theory, at 500 eV and Γ. They were interpolated to 4×4×4 wavevectors, with the long-ranged forces of the Born charges. A mode's diffusivity sums its couplings to the others by the heat flux, and we gave that sum's delta function a Gaussian's standard deviation of 0.98 to 1 meV, which is four spacings of the lower half of the modes. The modes have Bose–Einstein statistics, and the structure is frozen at every temperature. Anharmonicity, the long free paths of sound waves, any electrons' heat and a film's interfaces are left out.", "known_error": "It usually reads low, and it failed its check on films. For about 55 bulk oxide glasses at room temperature, it gave a median 0.8 of the measured value, and 0.65 to 1.1 for eight in ten. About a quarter of those were measured as diffusivities, which we multiplied by our own heat capacities. For 19 oxide and nitride films the median was 0.8 too, but that range was 0.5 to 1.6, and it predicted the changes between one laboratory's films no better than assuming none. In–Zn and In–Ga–Zn oxides read 0.45 to 0.75, and no oxide of Hf or Zr could be checked. Other temperatures are nearly unchecked, and the cold values can be much lower still, as Si₃N₄'s was at 100 K.", "numerical_tests": "In tests on three to fourteen oxide cells each, other k-points, a higher cutoff or HSE06 moved the value at 300 K by under 2%. Twice the atoms moved Al₂O₃'s by 2%, and SiO₂'s by −1 ± 8%. VASP's force constants, with our own sum, agreed within 3% in two cells.", "cautions": ["Some of these results are doubtful; see the notes after them."], "at_300_k_w_per_m_k": 0.773, "its_standard_error_over_the_cells": 0.01, "by_cell_at_300_k_w_per_m_k": {"1": 0.806, "2": 0.751, "3": 0.77, "4": 0.801, "5": 0.763, "6": 0.749}, "thermal_diffusivity_at_300_k_mm2_per_s": 0.311, "by_temperature_w_per_m_k": {"100 K": 0.439, "150 K": 0.574, "200 K": 0.666, "250 K": 0.73, "300 K": 0.773, "400 K": 0.826, "500 K": 0.855, "600 K": 0.872}, "notes_on_the_results": {"cautions": ["In cell 6, the Bragg reflections are near or over our limit for a glass, so there may be some crystalline order."]}}, "minimum_thermal_conductivity": {"method": "Cahill and Pohl's formula, for comparison, with the speeds of sound from Voigt's averages of VASP's r²SCAN+rVV10 elastic constants. For those a learned potential proposed how the ions follow a strain.", "known_error": "For about 75 oxides and nitrides, the value at 300 K was a median 1.0 times the measured one, and 0.7 to 1.6 for eight in ten. Such cells' Young's moduli average about a fifth under the measured ones, so the speeds are probably a tenth low.", "longitudinal_and_transverse_speeds_km_per_s": [5.01, 2.51], "at_300_k_w_per_m_k": 0.91, "at_high_temperature_w_per_m_k": 1.0}, "thermodynamics": {"method": "Our harmonic sums over the same r²SCAN+rVV10 modes of our DFT code, at constant volume.", "known_error": "They weren't checked against measurements. They leave out anharmonicity, expansion, the glass transition and the configurational entropy.", "heat_capacity_j_per_g_k": {"100 K": 0.174, "150 K": 0.253, "200 K": 0.313, "250 K": 0.357, "300 K": 0.388, "400 K": 0.428, "500 K": 0.45, "600 K": 0.464}, "vibrational_entropy_at_300_k_j_per_k_and_mole_of_atoms": 21.7, "zero_point_energy_mev_per_atom": 63.1}, "vibrations": {"method": "Our sums over the same harmonic r²SCAN+rVV10 modes and Allen–Feldman diffusivities of our DFT code, with the cells pooled. A participation ratio is 1 where all atoms share a mode's energy equally.", "known_error": "They weren't checked against measurements. In four cells of various glasses, VASP's wavenumbers agreed within about 5 cm⁻¹ (root mean square). So small a cell describes the lowest band poorly, and overstates a localised mode's participation ratio.", "columns": ["per cent of the modes", "their mean diffusivity in mm²/s", "per cent of the conductivity at 300 K", "their mean participation ratio at Γ", "per cent of the infrared intensity at Γ, by the Born charges of every cell"], "by_wavenumber_per_cm": {"0 to 50": [2.0, 0.793, 6.5, 0.17, 0.3], "50 to 100": [9.0, 0.477, 17.5, 0.28, 1.1], "100 to 150": [11.9, 0.415, 19.8, 0.33, 2.4], "150 to 200": [10.0, 0.363, 14.0, 0.37, 4.6], "200 to 250": [8.9, 0.27, 9.0, 0.38, 5.7], "250 to 300": [7.5, 0.211, 5.6, 0.34, 8.1], "300 to 350": [6.7, 0.213, 4.8, 0.29, 10.0], "350 to 400": [5.8, 0.235, 4.3, 0.25, 11.2], "400 to 450": [5.9, 0.252, 4.4, 0.25, 14.8], "450 to 500": [6.3, 0.25, 4.2, 0.25, 14.2], "500 to 550": [6.2, 0.235, 3.6, 0.24, 9.0], "550 to 600": [5.8, 0.214, 2.8, 0.23, 6.7], "600 to 650": [5.3, 0.172, 1.9, 0.17, 4.8], "650 to 700": [4.5, 0.123, 1.0, 0.12, 4.0], "700 to 750": [3.0, 0.08, 0.4, 0.08, 2.1], "750 to 800": [1.0, 0.023, 0.0, 0.03, 0.9], "800 to 850": [0.2, 0.001, 0.0, 0.02, 0.1]}}, "dielectric_response": {"method": "Perturbation theory in r²SCAN+rVV10 by our DFT code, on a shifted 2×2×2 mesh, with the ions' part from the harmonic modes at Γ. One soft mode can dominate that part in a cell, so these are medians over every cell.", "known_error": "These weren't themselves checked against measurements. In 356 oxide cells both constants were a median 2% above those of a method in VASP, whose static constant erred by about 25% against measured oxides. That one was 1.6 to 1.8 times too high for five of nine films with much La or Zr, and only 0.4 to 0.6 of the four highest measured constants, those of Nb₂O₅, SrTa₂O₆, LaLuO₃ and a bismuth borate.", "electronic_dielectric_constant": 4.22, "static_dielectric_constant": 14.5, "mean_born_charges_e": {"Ga": 2.95, "In": 3.24, "O": -2.1}}, "notes_on_the_results": {"remarks": ["1 of the 6 melts showed Bragg peaks at first, and ended amorphous only when cooled again, faster."]}, "run_times": ["r²SCAN+rVV10 relaxation, perturbation theory with a field and Allen–Feldman sums in our DFT code, 6 runs (100 atoms): 657 to 819 s each on 16 vCPUs (AMD EPYC)."]}